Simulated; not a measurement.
{"formula": "U3ZrC4", "space_group": "P2/c", "property": "electric field gradients and quadrupole couplings", "method": {"name": "r²SCAN", "program": "dft", "known_error": "In our tests on 74 crystals, none a known magnet or with a U, 83 quadrupole couplings lay typically 10% from the measured ones, but small ones can be far off, and in four salts with nearly degenerate d orbitals Fe's Mössbauer splittings were mostly 1.6 to 3 times too large."}, "notes": ["The gradients are for atoms at rest. Vzz is the tensor's principal value of largest size. A coupling is the size of eQVzz/h, for the isotope's tabulated quadrupole moment Q (Stone, IAEA, INDC(NDS)-0833, 2021). A site's number counts its element's sites in the structure's order.", "Spin–orbit coupling is left out, which can move the gradients at and beside U. In our tests it moved some heavy elements' by next to nothing, and Bi's in Bi₂Se₃ by over half.", "The gradients are those of the magnetic state, whose order, uneven filling of the orbitals or slight distortion can give a site a gradient or an asymmetry that the structure's symmetry forbids. Where it makes a site's atoms differ, the largest is given. An NQR line leaves out the hyperfine field of that order, which would split it.", "The remaining notes are on the crystal's structure and ground state.", "A partly filled 5f shell has several states in r²SCAN, and a calculation can end in one that is up to 0.1 eV per atom above the lowest, with another gap and another ranking of the magnetic orders. In our tests, r²SCAN's volumes for metals with moments on uranium ran from 4% too small to 7% too large. In our tests against measurement, r²SCAN bound uranium's carbides too weakly, by 0.05 to 0.3 eV per atom, and most where they have least carbon.", "DFT can miss strong correlation in the 5f bands of uranium, so the real states at the Fermi level may be quite different.", "r²SCAN can give a metal moments that are too large, or that the real one lacks, and can choose the wrong order."], "caution": "Some of these results are doubtful; see the notes after them.", "structure": {"cell": {"a": 6.047, "b": 6.97, "c": 6.02, "beta": 109.52}, "sites": [["U", "2e", 0, 0.1222, 0.25], ["U", "2e", 0, 0.6279, 0.25], ["U", "2f", 0.5, 0.3731, 0.25], ["Zr", "2f", 0.5, 0.879, 0.25], ["C", "4g", 0.2552, 0.1228, 0.0011], ["C", "4g", 0.2557, 0.3687, 0.5049]], "relaxed_in": "r²SCAN", "starting_structure": "a calculated one from the Alexandria database"}, "values": {"sites": {"U1": {"Vzz_1e21_V_per_m2": null}, "U2": {"Vzz_1e21_V_per_m2": null}, "U3": {"Vzz_1e21_V_per_m2": null}, "Zr": {"Vzz_1e21_V_per_m2": 1.85, "asymmetry": 0.07, "Vzz_axis": "at 81° to its shortest bond (to C)", "isotope": "91Zr", "quadrupole_coupling_size_MHz": 7.86, "highest_NQR_line_MHz": 2.36}, "C1": {"Vzz_1e21_V_per_m2": -0.6, "asymmetry": 0.53}, "C2": {"Vzz_1e21_V_per_m2": 0.62, "asymmetry": 0.16}}}, "ground_state": {"method": "r²SCAN", "program": "dft", "energy_above_hull_meV_per_atom": 24, "magnetic_order": "antiferromagnetic", "kind_of_order_is_decided_in_this_method": false}, "notes_on_the_results": {"notes": ["In 10²¹ V/m², Vzz comes out as −12.7 (asymmetry 0.40) at U1, −8.72 (asymmetry 0.03) at U2 and −9.07 (asymmetry 0.75) at U3. That isn't given as a value, since the f shell may be partly filled, and this calculation can't be relied on for which of its orbitals are filled.", "At C1 and C2, a coarser mesh of k-points may change the gradient by up to a quarter, or by 0.04 × 10²¹ V/m² where it is small.", "The remaining notes are on the crystal's structure and ground state.", "The ground state's moments on uranium are the spins alone, without the orbital moments that spin–orbit coupling brings. The real moments on uranium, and their order, may be quite different, and in many such metals they vanish.", "The magnetic order is undecided, since the lowest states are too close to rank with confidence.", "Spin–orbit coupling takes the ground state's density of states at the Fermi level from 0.70 to 1.00 per eV per atom. So large a change may come from a sharp peak, and is then unreliable."]}, "run_times": {"this_property": ["r²SCAN single point with electric field gradients, 2 runs (16 atoms, spin-polarised): 8.8 min (810 k-points) and 10 min (384 k-points) on 16 vCPUs (Intel Xeon)."]}}